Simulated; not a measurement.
{"step": "TiHCl3* + H* → TiCl3* + H2*", "face": "γ-TiAl(110)", "about": "Part of a network of reactions for the thermal atomic layer deposition of TiAl on itself. The slab was cut from the crystal at rev-vdW-DF2's lattice (a = 2.808, c = 4.064 Å), and is 8.4 Å thick, with its lowest 57% of atoms held and Al outermost. Its indices are those of the usual four-atom cell, whose a is √2 times that one. In rev-vdW-DF2 it had the lowest surface energy, by only 1 to 3%, of 8 endings of 5 low-index faces that aren't polar, each in its smallest cell, at chemical potentials midway between those of the film's equilibria with its two neighbouring solids. In rev-vdW-DF2's tests of this slab with Cl, CO and an adatom, a finer k-mesh than the energies' moved an energy of adsorption by up to 0.02 eV (1.3%), a wider cell (where the site was the same) by 0.02 eV (1.4%), and more held layers by 0.09 eV (6.0%), where the percentages are of those energies' mean size. The film is taken to be this form of the crystal, though it may grow in another, or be amorphous. The clean slab has no moment in rev-vdW-DF2, but r²SCAN+rVV10 has a magnetic state that is 5 meV an atom lower, which isn't used.", "method": "Plane-wave PAW DFT in our DFT code. rev-vdW-DF2 made the structures and vibrations, from starts that learned potentials proposed, and r²SCAN+rVV10, optB88-vdW and RPBE are single points on those structures. optB88-vdW is close kin to rev-vdW-DF2, so their agreement shows little, and RPBE has no dispersion, so it binds large fragments too weakly. A star marks what is adsorbed. Each fragment is alone in its cell on a clean face, where a film that grows is crowded and rough. Energies are electronic, with no zero-point energy unless they say so. The slab is Al48Ti36, with its lowest 48 atoms held, in a cell of 1.37 nm² by 30 Å, with a dipole correction. Its k-mesh is 2×2 shifted for structures and 3×3 for energies, which are extrapolated from a Gaussian smearing of 0.2 eV. Each energy had a search for lower electronic states. rev-vdW-DF2's also tested for a magnet, and the other methods have spin only where it found one. Wavenumbers are with the slab held still, so by the reduced mass the stretch of a bond to one of its atoms is too low, by up to about half where that atom is much the lighter. Reactants and products are each at their lowest found, and apart, from runs that aren't among those timed here. For a metal complex that any cycle doses, a whole silane, H2, O2, O3 and N2O, that is only among the forms in which it lands from the gas. Atoms count as bonded within 1.22 times the sum of their covalent radii plus 0.1 Å, and hollows of different stacking aren't told apart.", "search": "The learned potential PET-MAD began 18 scans and 40 guesses with the bonds half made, and refined the lowest. Another learned potential climbed from 32 copies of the lowest tops. DFT tried 1 of the lowest paths, and a lower one may exist. Moves between sites and conformers are taken to be faster than the step. One calculator jumped between all these structures, which is the likely cause of any warning on its trajectory's energy.", "known_errors": ["Against 15 barriers of small molecules on Ru, Rh, Ir and NiAl, derived from measurements (three are those of functionals that match molecular beams, one of them RPBE), the mean absolute error was 0.41 eV (46% of the mean size) in rev-vdW-DF2, 0.50 (55%) in r²SCAN+rVV10, 0.35 (39%) in optB88-vdW and 0.16 (18%) in RPBE. On average rev-vdW-DF2 put the 7 from the gas 0.56 eV (77%) too low, the 5 splittings on the surface 0.29 eV (31%) too low and the 3 recombinations 0.28 eV (22%) too high. In rev-vdW-DF2, 29 differences between them of over 0.2 eV (0.87 on average) were 58% off, and 86% had the right sign. So rev-vdW-DF2 missed our pass mark (0.2 eV and 25%, with differences under 50% off and 85% right in sign). RPBE met it. Trends between faces are barely tested. No measured case had a halogen, a precursor or a large ligand, or was on Mo or a silicide.", "In all 26 whole reactions that were checked against tabulated enthalpies (of metal halides, carbonyls and RuO₄), all four methods put the way from the gaseous precursor to the film too far uphill, by a mean 1.6 to 1.9 eV a molecule (47% to 57% of the mean size). Their spread doesn't show this error, and how it's shared among the steps is unknown.", "A random 162 steps were searched again on PET-MAD alone, about three times as hard and from another seed. In rev-vdW-DF2 its top was over 0.1 eV lower (about 14% of a typical barrier) in 24, and that much higher in 11. Only 10 of the lower ones were converged saddles that lead to the products, and those were at most 0.5 eV lower.", "As a test of the program alone, VASP made r²SCAN+rVV10 single points on the same structures for 1099 steps of smaller fragments without spin. Its barriers differed from our DFT code's by a mean 0.004 eV (0.6% of their mean size), and by at most 0.03."], "outcome": "The top is a saddle that was converged on DFT's forces, with a negative curvature along its mode. DFT relaxations from its two sides gave the structures before and after it. Those could stop at 0.05 eV/Å, so either may be a shelf and no true minimum. It's the highest point of a path of several stages, not all of which DFT followed.", "top_above_the_reactants_eV": {"rev-vdW-DF2": 1.47, "r²SCAN+rVV10": 1.54, "optB88-vdW": 1.47, "RPBE": 1.38, "range": "0.16 eV, 11% of their mean size (0.07 eV without RPBE)"}, "reaction_energy_eV": {"rev-vdW-DF2": 1.08, "r²SCAN+rVV10": 1.24, "optB88-vdW": 1.07, "RPBE": 0.79, "range": "0.45 eV, 43% of their mean size (0.17 eV without RPBE)", "signs": "agree"}, "rates": {"about": "By transition-state theory, at kT/h over the highest in free energy of the top and the two sides, with no tunnelling, diffusion or count of equivalent paths. Where two fragments meet, a constant is per site, and is to be multiplied by both coverages. The adsorbate's atoms vibrate harmonically on a rigid slab, with imaginary modes and those under 50 cm⁻¹ raised to that, which understates the entropy of what is loosely bound.", "°C": [200, 300, 400], "forward": {"rev-vdW-DF2_zero_point_change_to_the_top_eV": -0.06, "rev-vdW-DF2_prefactor_over_the_top_at_300_°C_per_s": "1.7e+13", "log10_rate_constant_per_s": {"rev-vdW-DF2": [-1.9, 0.8, 2.7], "r²SCAN+rVV10": [-2.6, 0.3, 2.2], "optB88-vdW": [-1.9, 0.8, 2.7], "RPBE": [-0.9, 1.7, 3.4], "range": [1.7, 1.4, 1.2], "range_without_RPBE": [0.7, 0.5, 0.5]}}, "backward": {"rev-vdW-DF2_zero_point_change_to_the_top_eV": 0.02, "rev-vdW-DF2_prefactor_over_the_top_at_300_°C_per_s": "5.5e+09", "log10_rate_constant_per_s": {"rev-vdW-DF2": [5.5, 6.1, 6.5], "r²SCAN+rVV10": [6.6, 7.0, 7.2], "optB88-vdW": [5.4, 6.0, 6.4], "RPBE": [3.5, 4.4, 5.1], "range": [3.1, 2.6, 2.1], "range_without_RPBE": [1.2, 1.0, 0.8]}}}, "in_rev-vdW-DF2": {"apart": {"TiHCl3*": "Ti to 4 Al and 1 Ti; Cl to 1 Al (×3); H to 1 Al", "H*": "H to 1 Al and 2 Ti", "TiCl3*": "Ti to 4 Al and 1 Ti; Cl to 1 Al (×3)", "H2*": "no bond to the slab"}, "along_the_path": {"before": {"eV_against_the_top_on_the_structures_mesh": -0.02, "parting_Ti1–H5_Å": 1.83, "forming_H5–H6_Å": 1.67, "bonded": "Ti to 4 Al and 1 Ti; Cl to 1 Al (×3); H to 1 Al"}, "top": {"eV_against_the_top_on_the_structures_mesh": 0.0, "parting_Ti1–H5_Å": 1.82, "forming_H5–H6_Å": 1.29, "bonded": "Ti to 4 Al and 1 Ti; Cl to 1 Al (×3); H to 1 Al"}, "after": {"eV_against_the_top_on_the_structures_mesh": -0.25, "parting_Ti1–H5_Å": 2.11, "forming_H5–H6_Å": 0.79, "bonded": "Ti to 4 Al and 1 Ti; Cl to 1 Al (×3)"}}, "at_the_top": {"bonds_to_the_slab_Å": {"Ti1–Al(s)": [2.75, 2.95, 2.98, 3.12], "Ti1–Ti(s)": [2.92], "Cl2–Al(s)": [2.34], "Cl3–Al(s)": [2.31], "Cl4–Al(s)": [2.33], "H5–Al(s)": [1.84]}, "own_bonds_Å": {"Ti1–Cl2": 2.43, "Ti1–Cl3": 2.46, "Ti1–Cl4": 2.51, "Ti1–H5": 1.82, "Ti1–H6": 1.72}, "bader_charge_e": -1.72, "bader_charges_e": {"Ti1": 1.36, "Cl2": -0.76, "Cl3": -0.76, "Cl4": -0.78, "H5": -0.54, "H6": -0.25}, "work_function_eV": {"clean": 4.29, "with_it": 4.85}, "d_band_centre_of_the_bonded_atoms_when_clean_eV": 1.13, "largest_move_of_a_slab_atom_Å": 0.17, "wavenumbers_cm-1": "590i 56 76 85 132 136 152 169 189 200 244 272 302 603 699 823 1393 1580", "structure_Å": "Ti1 0.00 0.00 1.67; Cl2 -1.68 1.62 2.35; Cl3 1.69 -1.61 2.43; Cl4 -1.67 -1.71 2.43; H5 1.40 1.14 1.90; H6 0.75 0.84 2.97; Ti(s) -0.15 -0.19 -1.24; Al(s) -2.23 1.21 0.11; Al(s) 1.92 1.22 0.14; Al(s) 1.93 -1.62 0.12; Al(s) -2.21 -1.62 0.16"}}, "doubts": ["Some of these results are doubtful; see the notes after them."], "notes_on_the_results": {"doubts": ["TiCl3* has a moment, but r²SCAN+rVV10 would make the whole slab a magnet. So that method ran without spin, and its energy includes rev-vdW-DF2's change with spin, of -0.01 eV.", "TiCl3* has a moment in RPBE that differs from rev-vdW-DF2's by over 2 μB, so that energy may include the slab's own magnetism."]}, "run_times": ["a search for a fragment's poses with the learned potential PET-MAD (89 atoms): 474 s on 16 vCPUs (AMD EPYC).", "a search for a step's saddles with the learned potential PET-MAD (90 atoms): 1,426 s on 16 vCPUs (AMD EPYC).", "rev-vdW-DF2 search for a saddle and its ends in our DFT code, with the learned potential PET-MAD choosing the steps (90 atoms): 610 s on 16 vCPUs (AMD EPYC).", "rev-vdW-DF2 relaxation of a slab in our DFT code (84 atoms): 24 s on 16 vCPUs (AMD EPYC).", "rev-vdW-DF2 single point on a slab in our DFT code, with a search for lower electronic states, 3 runs (84 to 90 atoms): 24 to 350 s each on 16 vCPUs (AMD EPYC).", "r²SCAN+rVV10 single point on a slab in our DFT code, with a search for lower electronic states, 2 runs (84 to 90 atoms): 224 to 272 s each on 16 vCPUs (Intel Xeon).", "optB88-vdW single point on a slab in our DFT code, with a search for lower electronic states, 2 runs (84 to 90 atoms): 51 to 55 s each on 16 vCPUs (AMD EPYC).", "RPBE single point on a slab in our DFT code, with a search for lower electronic states, 2 runs (84 to 90 atoms): 54 to 134 s each on 16 vCPUs (Intel Xeon).", "searches for saddles and their ends with a learned potential, and not DFT (90 atoms): 33 s on one shared H100.", "rev-vdW-DF2 force constants of an adsorbate by finite differences in our DFT code (90 atoms): 562 s on 16 vCPUs (AMD EPYC)."]}